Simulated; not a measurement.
{"formula": "Sc2AlB2", "space_group": "Cmmm", "property": "Bader charges", "method": {"name": "r²SCAN, with Bader's analysis of the density", "program": "our DFT code", "known_error": "In our tests on over 100 crystals, our DFT code's and VASP's mean charges of an element differed by 0.01 e in the median, and by about 0.3 e at most, in perchlorates, where our DFT code's match a calculation with all the electrons."}, "notes": ["A Bader charge is not an oxidation state: in a salt it's usually smaller, and in an alloy it also counts how the atoms share the space.", "Our own script averages the atoms' charges, and gives any maximum of the density on a bond between two like atoms of a non-metal or metalloid to those atoms.", "Electrons between the atoms, as in an electride, count as an atom's unless the density has a maximum there."], "values": {"mean_charges_e": {"Sc": 1.48, "Al": -0.29, "B": -1.34}, "mean_basin_volumes_Å3": {"Sc": 10.5, "Al": 19.4, "B": 13.5}}, "structure": {"cell": {"a": 3.178, "b": 11.742, "c": 3.612}, "sites": [["Sc", "4i", 0, 0.1399, 0], ["Al", "2c", 0.5, 0, 0.5], ["B", "4j", 0, 0.2851, 0.5]], "relaxed_in": "r²SCAN", "starting_structure": "a calculated one from the Open Quantum Materials Database"}, "ground_state": {"method": "r²SCAN", "program": "our DFT code", "energy_above_hull_meV_per_atom": 42, "magnetic_order": "none"}, "run_times": {"this_property": ["Our DFT code, r²SCAN single point with Bader charges (5 atoms, 1,512 k-points): 15 s on 4 vCPUs (AMD EPYC)."]}}